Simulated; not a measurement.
{"formula": "K2Ge(IO3)6", "space_group": "R-3", "property": "point defect", "of": {"defect": "Sb on Ge's site"}, "method": {"name": "HSE06 supercell at one k-point, with the atoms held where r²SCAN left them after a search in PBEsol, and corrected for its size", "program": "VASP 6.6.1, with our DFT code for the band gap and the permittivities, and pydefect 0.10.1 for the correction"}, "notes": ["Charges from +1 to −1 were calculated, in a supercell of 54 atoms whose images lie 10.0 Å apart. There, at one mean-value k-point, away from Γ, VASP relaxed ten defect structures with PBEsol, and then, with r²SCAN, the best at each charge that the defect held. A relaxation stops, often at its first step in the second functional, once it is predicted to gain under 4 meV more in the first or 8 meV in the second, and that gain is counted. One that runs out of steps may have up to 50 meV left. The size correction (after Kumagai and Oba) uses a static permittivity of 11.4 to 13.1 by axis.", "Only the nearest neighbours are listed, so longer bonds may be left out.", "The remaining notes are on the crystal's structure and ground state.", "The gap in r²SCAN is typically 20 to 30% too narrow, by our tests."], "caution": "Some of these results are doubtful; see the notes after them.", "values": {"host_band_gap_eV": 4.53, "stable_charges": null, "transition_levels": [{"charges": "+1/-1", "above_valence_band_eV": null, "below_conduction_band_eV": null}]}, "structure": {"cell": {"a": 11.167, "c": 11.394}, "sites": [["K", "6c", 0, 0, 0.3244], ["Ge", "3a", 0, 0, 0], ["I", "18f", 0.0208, 0.4104, 0.7742], ["O", "18f", 0.0532, 0.5716, 0.3611], ["O", "18f", 0.0641, 0.5362, 0.1205], ["O", "18f", 0.0794, 0.1556, 0.1013]], "relaxed_in": "r²SCAN", "starting_structure": "a measured one from the Crystallography Open Database"}, "ground_state": {"method": "r²SCAN", "program": "our DFT code", "energy_above_hull_meV_per_atom": 0, "magnetic_order": "none"}, "notes_on_the_results": {"notes": ["VASP then ran HSE06 on three of the defect's structures and on the perfect cell, with the atoms held. Those are the states that were stable in r²SCAN or might become so, and the hybrid hasn't tested any other charge. The valence-band top is the perfect cell's highest level, moved by r²SCAN's step from its k-point to the true top, and the gap of 4.5 eV is HSE06's by our DFT code. These values leave out spin–orbit coupling, which narrows the ground state's gap by 0.05 eV.", "The study in r²SCAN has these doubts. At a charge of −1, but for the move of the conduction-band bottom to HSE06's, electrons are bound hardly more deeply than in the perfect crystal, if at all, and may lie on the host. So that charge isn't counted. Whether a charge more negative than +1 is stable isn't known, since that turns on an energy that this method can't give. The hybrid ran only on its structures, so a level beside a charge of −1 isn't settled here either.", "As the Fermi level rises through the gap, the defect's charge seems to go from +1 to −1. (+1/−1) isn't settled, and came out 3.21 eV above the valence-band top and 1.32 eV below the conduction-band bottom. It takes more than one electron at once (negative U), and there the charge 0 lies 0.57 eV higher.", "Counting from the valence-band top, the study from r²SCAN's energies, in the same gap, has (+1/−1) at 3.21 eV. Not all of that study's levels are settled.", "At a charge of +1, it has 6 O at 1.98 Å, where Ge had 6 O at 1.90 Å. At a charge of −1, it has 6 O at 1.89 to 2.02 Å, where Ge had 6 O at 1.90 Å, and one O atom has moved 0.9 Å off its site.", "HSE06 often makes so wide a gap too narrow, by a few tenths of an eV or, in the widest, by over 2 eV, so levels may lie further from one edge or both than is given, and one just inside the true gap may be missed."], "on_the_method": {"known_error": "Twenty donors' levels were 0.13 eV from measured ones on average, but the eight deeper than 0.1 eV were 0.3 off and the worst 1.2."}}, "run_times": {"this_property": ["Our DFT code, HSE06 single point with band energies (27 atoms, 3×3×3 k-mesh, bands at 2 k-points): 2.0 min on 16 vCPUs (Intel Xeon).", "Our DFT code, r²SCAN single point with band energies (27 atoms, 54 k-points, bands at 4 k-points): 11 s on 16 vCPUs (Intel Xeon).", "Our DFT code, r²SCAN DFPT Γ-point phonons, permittivity and Born charges with their ground state (27 atoms, 3×3×3 k-mesh, further k-points of its own for the field's response): 81 s on 16 vCPUs (Intel Xeon).", "pydefect, finite-size charge corrections, 11 runs: 1 to 3 s each on 4 vCPUs (AMD EPYC), summing to 24 s.", "Its runs, timed or not, include those on the perfect crystal, and the semilocal search for the defect's structures."]}}